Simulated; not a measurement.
{"formula": "Sr2YAlTe5", "space_group": "Cmc2_1", "property": "spin–orbit splittings at the band edges", "method": {"name": "r²SCAN with spin–orbit coupling", "program": "dft", "known_error": "In our tests on 11 semiconductors with no atom heavier than tellurium, r²SCAN's split-off energies were typically 5% under the measured ones (in Carrier and Wei, arXiv:cond-mat/0403409), while its gaps are usually too narrow, and its spin splittings have had only one test against measurement (Sakano et al., arXiv:1205.3005)."}, "notes": ["The bands, and so the gap, were made self-consistent with spin–orbit coupling, with no atom moved.", "Coordinates of k are in the reciprocal axes of the conventional cell.", "The remaining notes are on the crystal's structure and ground state.", "The gap in r²SCAN+rVV10 is typically 20 to 30% too narrow, by our tests.", "With spin–orbit coupling a gap in r²SCAN+rVV10 is usually too narrow, so it needn't be nearer the real one than the gap without."], "values": {"r²SCAN_gap_without_the_coupling_eV": 1.45, "r²SCAN_gap_with_the_coupling_eV": 1.22, "valence_top_at": "Γ", "conduction_bottom_at": "zone-boundary point k = (0, 1, 0)", "valence_spin_splitting_meV": 0, "valence_spin_splitting_coefficient_α_eV_Å": 0.07, "conduction_spin_splitting_meV": 0, "conduction_spin_splitting_coefficient_α_eV_Å": "under 0.05"}, "structure": {"cell": {"a": 4.361, "b": 19.802, "c": 13.788}, "sites": [["Sr", "4a", 0, 0.1196, 0], ["Sr", "4a", 0, 0.1237, 0.3566], ["Y", "4a", 0, 0.2044, 0.6563], ["Al", "4a", 0, 0.4393, 0.255], ["Te", "4a", 0, 0.0429, 0.6451], ["Te", "4a", 0, 0.2945, 0.0046], ["Te", "4a", 0, 0.3124, 0.3172], ["Te", "4a", 0, 0.3554, 0.6767], ["Te", "4a", 0, 0.5014, 0.4177]], "relaxed_in": "r²SCAN+rVV10", "starting_structure": "a calculated one from the Alexandria database"}, "ground_state": {"method": "r²SCAN+rVV10", "program": "dft", "energy_above_hull_meV_per_atom": 9, "magnetic_order": "none"}, "notes_on_the_results": {"notes": ["Without the coupling, the valence edge at Γ has three levels within 95 meV. With it, the second pair of levels there lies 83 meV lower than the first, and the third 406 meV lower. The closest fit to one threefold level has a split-off energy of 359 meV. That doesn't count as a value, since without the coupling another level lies 360 meV lower, and the coupling here may be strong enough to mingle the two.", "Without the coupling, the conduction edge isn't a threefold level that lies clear of the other bands, so it gets no split-off energy.", "Spins at the valence edge: the band's two branches lie within 1 meV of each other. Near Γ they part by 2αk, with a linear coefficient α of 0.07 eV Å along [0 1 0], under 0.05 along [1 0 0], and next to nothing at right angles to both. The spins keep mostly to one axis, along [1 0 0]. Their component along it makes up 95% of their squared length, with each direction of k weighted by its splitting squared. But the spin–orbit field that splits the branches keeps less to one axis than the spins do, since they follow it more fully along some axes than along others. The field's share, which is the largest α² over the sum of α² along α's three principal axes, is 90%, and counts as the overall share. Rashba's pattern makes up 29% of the spins' squared length, with the same weights.", "Spins at the conduction edge: the band's two branches lie within 1 meV of each other. Near the zone-boundary point k = (0, 1, 0) they have no splitting that is linear in k, or one with a coefficient under 0.05 eV Å. The fit gives about 0.033, which is too small to be resolved here."]}, "run_times": {"this_property": ["r²SCAN single point, 2 runs (18 atoms): 27 s (20 k-points) and 69 s (80 k-points) on 4 vCPUs (AMD EPYC).", "r²SCAN single point with band energies (18 atoms, 20 k-points, bands at 54 k-points): 29 s on 16 vCPUs (AMD EPYC).", "r²SCAN single point with band energies, 2 runs (18 atoms, 20 k-points): 31 s (bands at 10 k-points) and 34 s (bands at 9 k-points) on 4 vCPUs (AMD EPYC).", "r²SCAN+SOC single point with band energies (18 atoms, 20 k-points, with a search for the band edges over many further k-points): 2.5 min on 16 vCPUs (AMD EPYC).", "Together these used 58 vCPU-minutes."]}}